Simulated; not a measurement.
{"formula": "LiScAgIn", "space_group": "F-43m", "property": "orbital make-up of the electronic states", "method": {"name": "r²SCAN, with Löwdin's projections of the states", "program": "our DFT code", "known_error": "In our tests on 61 crystals, our DFT code and VASP agreed within 0.05 eV on a centre and 1 point on a share nine times in ten, but another choice of orbitals often changes a share by 10 to 60% of itself, and typically moves a centre by 0.1 eV, or by 0.3 for an early metal's d and 0.7 for a metal's p."}, "notes": ["Our DFT code projects the states on free atoms' orbitals, made orthogonal by Löwdin's method, and our own script averages over energy, so counts and shares are approximate.", "A shell's centre is the mean energy of the middle 80% of its filled states, over all its element's atoms, and its marks are the means around their 10% and 90% points. Its count includes its share of the bonds, so a formally empty shell has one too.", "Energies are from the Fermi level, and states are counted down to −12 eV, or −17 for Sc 3d, In 5s and In 5p. A shell may have gaps between its marks, so its centre is a mean and needn't be a level. Weight in a distant band can pull a mark far out, and the centre too.", "Densities of states are of both spins, and are converged to about 5%, except beside narrow peaks and in dips. Those at the Fermi level are averaged over about 0.1 eV, so beside a steep edge they take in its tail.", "The rest of the states lies in shells that aren't named, such as most elements' outer s, or in no orbital, as between the atoms. Most metals' empty p shells aren't projected on, so their neighbours' counts and shares take in part of that weight.", "The d shell of Sc is wide enough to take in part of the neighbours' states, so its weight in the filled states and at the Fermi level can be too high.", "These states are calculated without spin–orbit coupling, which would split In 5p."], "caution": "The crystal's structure or ground state is in some doubt; see the notes after the results.", "values": {"filled_shells": {"Sc 3d": {"electrons_per_atom": 1.9, "centre_eV": -1.67, "lower_mark_eV": -5.4, "upper_mark_eV": -0.3}, "Ag 4d": {"electrons_per_atom": 9.7, "centre_eV": -5.57, "lower_mark_eV": -6.0, "upper_mark_eV": -5.1}, "In 5s": {"electrons_per_atom": 1.3, "centre_eV": -6.17, "lower_mark_eV": -7.6, "upper_mark_eV": -2.8}, "In 5p": {"electrons_per_atom": 3.1, "centre_eV": -2.25, "lower_mark_eV": -5.3, "upper_mark_eV": -0.8}}, "states_at_the_fermi_level_per_eV_per_atom": 0.15, "mean_states_per_eV_per_atom_in_ranges_from_the_fermi_level": {"−1.5 to 0 eV": 0.48, "−0.3 to 0 eV": 0.19, "0 to 0.3 eV": 0.14, "0 to 1.5 eV": 0.49}, "shares_at_the_fermi_level_percent": {"Sc 3d": 73, "In 5p": 11, "Ag 4d": 3, "the rest": 13}, "states_at_the_fermi_level_per_eV_per_atom_of_its_element": {"Sc 3d": 0.43, "Ag 4d": 0.019, "In 5s": 0.002, "In 5p": 0.063}}, "structure": {"cell": {"a": 6.643}, "sites": [["Li", "4a", 0, 0, 0], ["Sc", "4c", 0.25, 0.25, 0.25], ["Ag", "4b", 0.5, 0.5, 0.5], ["In", "4d", 0.75, 0.75, 0.75]], "relaxed_in": "r²SCAN", "starting_structure": "a calculated one from the Open Quantum Materials Database"}, "ground_state": {"method": "r²SCAN", "program": "our DFT code", "energy_above_hull_meV_per_atom": 0, "magnetic_order": "none"}, "notes_on_the_results": {"notes": ["Within 1.5 eV of the Fermi level the density of states, per eV and atom and averaged over about 0.1 eV, is highest (1.94) at the upper end of that range. Within 1.5 eV of the Fermi level it is lowest (0.11) at +0.05 eV.", "The remaining notes are on the crystal's structure and ground state.", "The ground state's bands, in r²SCAN, touch or overlap only slightly, and that functional can close a real gap."]}, "run_times": {"this_property": ["Our DFT code, r²SCAN single point with density of states (4 atoms, 9×9×9 k-mesh, 17×17×17 k-mesh for the density of states): 11 s on 4 vCPUs (Intel Xeon)."]}}